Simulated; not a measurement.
{"formula": "ScMgRh", "space_group": "Pnma", "property": "plasma frequency and Fermi velocity", "method": {"name": "r²SCAN", "program": "The DFT code and BoltzTraP2 26.3.1", "known_error": "In our tests on 28 metals, its plasma frequencies missed the measured ones by 13% in the median and were mostly too high, most of all in the magnets Fe and FeSn, at 1.7 and 2.6 times the measured."}, "notes": ["BoltzTraP2 interpolated the bands from 1080 irreducible k-points. The sums over the Fermi surface are at 300 K, without spin–orbit coupling. The plasma frequency is Drude's, unscreened. All electrons are taken to have one mean free path λ, which isn't calculated. Correlations that make electrons heavier are left out."], "values": {"plasma_frequency_eV": 3.87, "rms_fermi_velocity_1e5_m_per_s": 4.27, "resistivity_times_mean_free_path_1e-16_ohm_m2": 15.3, "lowest_plasma_frequency_eV": 3.69, "highest_plasma_frequency_eV": 4.19, "resistivity_times_mean_free_path_along_best_axis_1e-16_ohm_m2": 12.4, "resistivity_times_mean_free_path_along_worst_axis_1e-16_ohm_m2": 17.6}, "structure": {"cell": {"a": 6.647, "b": 3.95, "c": 8.349}, "sites": [["Sc", "4c", 0.034, 0.25, 0.1707], ["Mg", "4c", 0.1408, 0.25, 0.5578], ["Rh", "4c", 0.2408, 0.25, 0.865]], "relaxed_in": "r²SCAN", "starting_structure": "a calculated one from the Alexandria database"}, "ground_state": {"method": "r²SCAN", "program": "dft", "energy_above_hull_meV_per_atom": 94, "magnetic_order": "none"}, "notes_on_the_results": {"notes": ["The plasma frequency is 4.19 eV along b, 3.71 along c and 3.69 along a, with a root mean square of 3.87. On their own k-mesh, these sums have 0.57 states per eV and atom at the Fermi level.", "The resistivity times λ is 12.4 × 10⁻¹⁶ Ω m² along b, 17.1 along c and 17.6 along a, with a harmonic mean of 15.3."]}, "run_times": {"this_property": ["r²SCAN single point with band energies, 7 runs (12 atoms, 200 k-points): from 8 s (bands at 69 k-points) to 32 s (bands at 1,080 k-points) on 16 vCPUs, summing to 2.0 min.", "BoltzTraP2, band interpolation and Boltzmann transport, 4 runs (12 atoms, 6 bands): from 3 s (69 irreducible k-points) to 8 s (1,080 irreducible k-points) on 4 vCPUs (Intel Xeon), summing to 18 s.", "Together these used 33 vCPU-minutes."]}}